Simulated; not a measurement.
{"formula": "Mg6Pd5As", "space_group": "Immm", "property": "optical response and colour of a metal", "method": {"name": "r²SCAN", "program": "dft", "known_error": "In our tests on 21 metals, its reflectance near 633 nm missed the measured one by 4 percentage points in the median, but by 19 to 28 in copper, TiN and AuAl₂, and in an earlier test by 38 in VN."}, "notes": ["The spectrum is that of independent particles, without local fields or spin–orbit coupling. The free electrons' damping isn't calculated, but taken as 0.1 eV. The transitions between bands are smeared by 0.1 eV, and their lifetimes, which would smooth peaks and dips, are left out.", "A reflectance is a flat surface's at normal incidence, and the colour is that of its mirror reflection in daylight. They and ε are means over polarisations. The film is free-standing and has that mean ε, and the sunlight is AM1.5G. The sphere is far smaller than the wavelength, and a value for a range is a mean over photon energy.", "The lowest plasmon is taken as the first energy at which ε₁ rises through zero with an ε₂ under 2, or under 5 if that zero is sharp. The strongest peak of energy loss can lie far higher. Over 8 eV ε₁ often grazes zero, so the plasmon can be many eV wide, and another zero could have counted. Its energy hasn't been tested against measurement."], "values": {"unscreened_plasma_energy_of_free_electrons_eV": 4.65, "least_unscreened_plasma_energy_over_polarisations_eV": 4.37, "polarisation_of_plasmon_and_onset": "along a", "lowest_plasmon_eV": 13.95, "interband_onset_eV": null, "reflectance_percent": {"450 nm": 62, "550 nm": 65, "633 nm": 66, "650 nm": 67}, "permittivity_at_633_nm": {"ε1": -11, "ε2": 17}, "interband_ε2": {"0.5 eV": 102, "0.75 eV": 62, "1 eV": 42, "1.25 eV": 29, "1.5 eV": 22, "2 eV": 16, "3 eV": 7.5, "5 eV": 4.5}, "plasmonic_quality_−ε1/ε2_at_633_nm": 0.66, "colour_CIELAB": {"L*": 84, "a*": 1, "b*": 2, "C*": 2}, "sunlight_absorbed_by_an_opaque_piece_percent": 30, "daylight_through_a_10_nm_film_percent": 28, "width_of_hyperbolic_range_eV": 0.0, "absorption_of_a_small_sphere_in_water_um2_per_um3": {"400 to 700 nm": 21, "700 to 1350 nm": 4.2}, "mean_interband_ε2_from_800_to_2500_nm": 47}, "structure": {"cell": {"a": 4.403, "b": 6.563, "c": 13.435}, "sites": [["Mg", "4g", 0, 0.2407, 0], ["Mg", "8l", 0, 0.2536, 0.3317], ["Pd", "2b", 0, 0.5, 0.5], ["Pd", "4i", 0, 0, 0.1655], ["Pd", "4j", 0.5, 0, 0.3288], ["As", "2c", 0.5, 0.5, 0]], "relaxed_in": "r²SCAN", "starting_structure": "a calculated one from the Alexandria database"}, "ground_state": {"method": "r²SCAN", "program": "dft", "energy_above_hull_meV_per_atom": 70, "magnetic_order": "none"}, "notes_on_the_results": {"notes": ["The free electrons' plasma energy is 4.65 eV (5.1 along a, 4.4 along b and 4.5 along c). The plasmon is given for light polarised along a, where the crystal conducts best. That polarisation's ε₁ first rises through zero at 8.30 eV, but with an ε₂ of 2.6 that is too damped to count as a plasmon. With such a loss a zero counts only if its width is under a fifth of its energy, and this one's width is more than that energy. The lowest zero that is sharp, or has little loss, is the plasmon at 13.95 eV.", "For light polarised along a, the ε₂ of the transitions between bands is already over 1 at 0.3 eV, the lowest energy that is looked at, so no onset is given. A clear window, in which it stays under 1 just above the plasmon, is looked for only where the plasmon lies under 5 eV.", "At 633 nm, depending on the polarisation, it reflects 62% along a, 68% along b and 69% along c, a contrast of 6 points by the unrounded values.", "The absorption of a small sphere of it in water has no strong, clear peak between 0.5 and 5 eV, but rises to 105 μm² per μm³ by 5 eV. The sphere's plasmon needs ε₁ near −3.5 and a small ε₂.", "From 6.70 eV to 7.53 eV, ε₁ is negative for one polarisation and positive for another. But to count as hyperbolic it has to be larger in size than ε₂ in both, and no such range is 0.05 eV wide. Within that stretch it comes nearest at 6.96 eV, where ε is −0.41 + 3.1i along a, 0.11 + 3.1i along b and −0.11 + 3.3i along c."]}, "run_times": {"this_property": ["r²SCAN single point with independent-particle optics (12 atoms, 320 k-points, 160-point k-mesh for the optics, 169 bands, k·p interpolation between the k-points): 1.8 min on 4 vCPUs (AMD EPYC)."]}}